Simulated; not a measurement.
{"material": "MgAl₂Se₄ on MoTeS", "family": "stacked monolayers of unlike semiconductors", "design": {"first": "MoTeS", "second": "MgAl2Se4"}, "what": "The band offsets of one monolayer on another. The barrier for an electron is the second sheet's conduction edge less the first's, and for a hole the first's valence edge less the second's. Where a sheet's two faces are of different elements, the one named last faces the other sheet. A polar sheet's free structure may be given either way up. No sheet's stability was tested. Structures are Cartesian, in Å.", "method": "Each free sheet is relaxed in r²SCAN+rVV10 within its structure type, after a rough relaxation in PBEsol. Its band edges against the vacuum are HSE06's, with r²SCAN's shift by spin–orbit coupling. A slightly strained common cell, relaxed in r²SCAN+rVV10, adds the dipole that joining makes. It stands for a twisted or incommensurate stack, on which the spacing and binding depend. The sheets' mixing of states and screening of each other are left out, as are excitons, and an alloy is one ordered cell. All is in VASP, without spin polarisation.", "check_against_measurements": {"summary": "No barrier for electrons was scored against a measurement in this family. Five between dichalcogenides of Mo, W or Pt were missed by 0.07 eV on average (Baranowski 2017, Li 2021, Catanzaro 2023, Zhao 2024, Zhang 2025). The one that was found for another sheet, from MoS₂ into BN, is converted from two measurements for holes that disagree (Xing 2020, Huberich 2026), and the calculation is 1.3 eV under their mean. The barrier for holes failed its check, mostly through doubtful measurements that it missed by up to 2.8 eV, as from WSe₂ into SnS₂ (Zribi 2019). It was 0.4 to 0.5 eV too small into BN from three dichalcogenides (Ulstrup 2019, Sushko 2020, Magorrian 2022), and 0.4 too large from MoSe₂ into PbI₂ (Xiao 2020). From WS₂ into GaS it is 0.97 eV, against 0.58 for stoichiometric GaS and 0.92 for a sulphur-poor film (Lu 2021). The least change below is a guess from those misses. No binding energy was checked.", "properties": {"barrier for electrons": {"bar": "unchecked", "least_change_taken_as_resolved": "0.6 eV"}}, "failed": {"barrier for holes": "an error in a change of 1.12 eV, against a bar of 0.35 and 1.07 for predicting no change, mostly through three doubtful measurements among nine"}}, "first": {"name": "MoTeS", "formula": "MoTeS", "structure_type": "trigonal prisms, like MoS₂", "edges_against_the_facing_vacuum_eV": {"r2SCAN": {"valence": -6.036, "conduction": -4.918}, "HSE06": {"valence": -6.316, "conduction": -4.807}, "HSE06_with_spin_orbit_shift": {"valence": -6.302, "conduction": -4.812}}, "edges_in_this_cell's_zone": ["0.06 Å⁻¹ from Γ", "K"], "gap_eV": 1.49, "least_direct_gap_eV": 1.747, "vacuum_rise_from_far_to_facing_side_eV": 1.564, "before_relaxing": {"symbols": ["S", "Mo", "Te"], "cell": [[3.1571, 0.0, 0.0], [-1.57855, 2.734129, 0.0], [0.0, 0.0, 17.622371]], "positions": [[-0.0, 1.822753, 7.0], [0.0, 0.0, 8.576602], [-0.0, 1.822753, 10.622371]]}, "relaxed": {"symbols": ["S", "Mo", "Te"], "cell": [[3.353592, 0.0, 0.0], [-1.676796, 2.904296, 0.0], [0.0, 0.0, 17.358721]], "positions": [[-0.0, 1.936197, 7.0], [-0.0, 0.0, 8.468787], [-0.0, 1.936197, 10.358721]]}}, "second": {"name": "MgAl2Se4", "formula": "MgAl2Se4", "structure_type": "octahedra between two planes of tetrahedra", "edges_against_the_facing_vacuum_eV": {"r2SCAN": {"valence": -5.153, "conduction": -3.225}, "HSE06": {"valence": -5.462, "conduction": -3.23}, "HSE06_with_spin_orbit_shift": {"valence": -5.329, "conduction": -3.228}}, "edges_in_this_cell's_zone": ["Γ", "Γ"], "gap_eV": 2.101, "least_direct_gap_eV": 2.101, "vacuum_rise_from_far_to_facing_side_eV": 0.0, "before_relaxing": {"symbols": ["Mg", "Se", "Se", "Al", "Al", "Se", "Se"], "cell": [[3.92225, 0.0, 0.0], [-1.961125, 3.396768, 0.0], [0.0, 0.0, 23.64387]], "positions": [[0.0, 0.0, 11.821935], [1.961125, 1.132256, 13.259772], [-0.0, 2.264512, 10.384098], [1.961125, 1.132256, 15.570261], [-0.0, 2.264512, 8.073609], [0.0, 0.0, 16.64387], [0.0, 0.0, 7.0]]}, "relaxed": {"symbols": ["Mg", "Se", "Se", "Al", "Al", "Se", "Se"], "cell": [[3.870182, 0.0, 0.0], [-1.935091, 3.351676, 0.0], [0.0, 0.0, 23.573022]], "positions": [[0.0, 0.0, 11.786511], [1.935091, 1.117225, 13.23052], [0.0, 2.234451, 10.342501], [1.935091, 1.117225, 15.516418], [0.0, 2.234451, 8.056604], [0.0, 0.0, 16.573022], [0.0, 0.0, 7.0]]}}, "alignment": "type II, with electrons in MoTeS and holes in MgAl₂Se₄, 0.67 eV apart", "barriers_from_first_into_second_eV": {"electron": 1.433, "hole": -0.822}, "stack": {"principal_strains": [[-0.0003, -0.0003], [0.0003, 0.0003]], "spacing_A": 3.481, "rigid_binding_meV_per_A2": 14.54, "rise_of_second_sheet_by_the_dipole_eV": -0.152, "before_relaxing": {"symbols": ["S", "Mo", "Te", "S", "Mo", "Te", "S", "Mo", "Te", "S", "Mo", "Te", "Mg", "Se", "Se", "Al", "Al", "Se", "Se", "Mg", "Se", "Se", "Al", "Al", "Se", "Se", "Mg", "Se", "Se", "Al", "Al", "Se", "Se"], "cell": [[6.705268, 0.0, 0.0], [-3.352634, 5.806933, 0.0], [0.0, 0.0, 30.270743]], "positions": [[0.0, 1.935644, 10.358721], [0.0, 0.0, 8.889934], [0.0, 1.935644, 7.0], [-1.676317, 4.83911, 10.358721], [-1.676317, 2.903466, 8.889934], [-1.676317, 4.83911, 7.0], [3.352634, 1.935644, 10.358721], [3.352634, 0.0, 8.889934], [3.352634, 1.935644, 7.0], [1.676317, 4.83911, 10.358721], [1.676317, 2.903466, 8.889934], [1.676317, 4.83911, 7.0], [3.662634, 2.105644, 18.484232], [1.427545, 2.105645, 17.040223], [2.545089, 0.17, 19.928242], [1.427545, 2.105645, 14.754325], [2.545089, 0.17, 22.214139], [3.662634, 2.105644, 13.697721], [3.662634, 2.105644, 23.270743], [0.31, 4.041289, 18.484232], [-1.925089, 4.041289, 17.040223], [-0.807545, 2.105644, 19.928242], [-1.925089, 4.041289, 14.754325], [-0.807545, 2.105644, 22.214139], [0.31, 4.041289, 13.697721], [0.31, 4.041289, 23.270743], [0.31, 0.17, 18.484232], [4.780179, 0.17, 17.040223], [2.545089, 4.041288, 19.928242], [4.780179, 0.17, 14.754325], [2.545089, 4.041288, 22.214139], [0.31, 0.17, 13.697721], [0.31, 0.17, 23.270743]]}, "relaxed": {"symbols": ["S", "Mo", "Te", "S", "Mo", "Te", "S", "Mo", "Te", "S", "Mo", "Te", "Mg", "Se", "Se", "Al", "Al", "Se", "Se", "Mg", "Se", "Se", "Al", "Al", "Se", "Se", "Mg", "Se", "Se", "Al", "Al", "Se", "Se"], "cell": [[6.705268, 0.0, 0.0], [-3.352634, 5.806933, 0.0], [0.0, 0.0, 30.415217]], "positions": [[0.001025, 1.936088, 10.365952], [0.004656, 0.001619, 8.892208], [0.00289, 1.93635, 7.001549], [-1.674699, 4.838448, 10.365742], [-1.673645, 2.903419, 8.891127], [-1.673289, 4.838882, 7.00157], [3.352886, 1.933582, 10.345506], [0.003574, 5.804919, 8.890424], [3.355203, 1.935334, 7.0], [1.684634, 4.842898, 10.362484], [1.677978, 2.905214, 8.890625], [1.680098, 4.839755, 7.000892], [3.645593, 2.101726, 18.624978], [1.421114, 2.104578, 17.183025], [2.539925, 0.169472, 20.072581], [1.428635, 2.10715, 14.894154], [2.549729, 0.171091, 22.356603], [3.66905, 2.108282, 13.854648], [3.666768, 2.105637, 23.415217], [0.292792, 4.036743, 18.625037], [-1.930006, 4.042006, 17.184634], [-0.813095, 2.104728, 20.07257], [-1.920377, 4.046118, 14.896205], [-0.803096, 2.106514, 22.356724], [0.310198, 4.042201, 13.835545], [0.314208, 4.041356, 23.414878], [0.29274, 0.165369, 18.625148], [4.774603, 0.16842, 17.183567], [2.539402, 4.040367, 20.0726], [4.78676, 0.16938, 14.894704], [2.5497, 4.041932, 22.356602], [0.313605, 0.171835, 13.83187], [0.314146, 0.170003, 23.414862]]}}, "run_times": ["r²SCAN+rVV10 relaxation of a free sheet in VASP, on 10×10 k-points (3 atoms): 472 s on 16 vCPUs (Intel Xeon).", "r²SCAN and HSE06 bands of a free sheet in VASP, on 18×18 k-points (3 atoms): 262 s on 16 vCPUs (Intel Xeon).", "r²SCAN bands of a free sheet with spin–orbit coupling in VASP, on 36×36 k-points (3 atoms): 470 s on 16 vCPUs (Intel Xeon).", "r²SCAN+rVV10 relaxation of a free sheet in VASP, on 8×8 k-points (7 atoms): 272 s on 16 vCPUs (AMD EPYC).", "r²SCAN and HSE06 bands of a free sheet in VASP, on 12×12 k-points (7 atoms): 394 s on 16 vCPUs (AMD EPYC).", "r²SCAN bands of a free sheet with spin–orbit coupling in VASP, on 24×24 k-points (7 atoms): 183 s on 16 vCPUs (AMD EPYC).", "r²SCAN+rVV10 search for the stack's spacing in VASP, on 3×3 k-points (33 atoms): 2,602 s on 16 vCPUs (AMD EPYC).", "r²SCAN+rVV10 relaxation of the stack in VASP, on 3×3 k-points, 4 runs (33 atoms): 499 to 872 s each on 16 vCPUs (AMD EPYC).", "r²SCAN+rVV10 energy and dipole of the stack in VASP, on 3×3 k-points (33 atoms): 332 s on 16 vCPUs (Intel Xeon).", "r²SCAN+rVV10 energy and dipole of the stack's lower sheet in VASP, on 3×3 k-points (12 atoms): 207 s on 16 vCPUs (AMD EPYC).", "r²SCAN+rVV10 energy and dipole of the stack's upper sheet in VASP, on 3×3 k-points (21 atoms): 261 s on 16 vCPUs (AMD EPYC)."]}